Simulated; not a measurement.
{"formula": "CoVO3", "space_group": "P-1", "property": "band gap", "method": {"name": "HSE06, without phonons or spin–orbit coupling", "program": "dft", "known_error": "In our tests on 44 magnetic insulators of 3d metals, HSE06 missed the measured gap, mostly an edge of absorption, by 0.7 eV on average, and was usually too wide."}, "notes": ["Whether the gap is direct is judged in the zone of the magnetic cell, which is twice as large as the crystal's primitive cell and folds its bands.", "Excitations within a partly filled d shell can absorb light far below this gap.", "The remaining notes are on the crystal's structure and ground state.", "r²SCAN+U can choose the wrong magnetic order, or give one to a crystal that really has none."], "structure": {"cell": {"a": 4.921, "b": 5.04, "c": 5.415, "alpha": 62.44, "beta": 89.76, "gamma": 61.57}, "sites": [["Co", "2i", 0.1501, 0.2126, 0.4295], ["V", "2i", 0.3553, 0.7841, 0.0524], ["O", "2i", 0.0738, 0.7111, 0.2341], ["O", "2i", 0.2696, 0.6685, 0.7652], ["O", "2i", 0.4648, 0.9857, 0.2386]], "relaxed_in": "r²SCAN+U (U = 2.3 eV on Co and 1 eV on V)", "starting_structure": "a calculated one from the Materials Project"}, "values": {"band_gap_eV": 2.74, "gap_type": "indirect, but nearly direct", "least_direct_gap_eV": 2.76, "sizes_of_the_largest_moments_within_atomic_spheres_μB": {"Co": 2.56, "V": 0.77}}, "ground_state": {"method": "r²SCAN+U", "program": "dft", "energy_above_hull_meV_per_atom": 15, "band_gap_eV": 1.35, "magnetic_order": "antiferromagnetic"}, "notes_on_the_results": {"notes": ["The remaining notes are on the crystal's structure and ground state.", "The crystal's relaxation began in space group P1 with 10 atoms in the primitive cell, and ended within 0.03 Å of the higher symmetry of space group P-1."]}, "run_times": {"this_property": ["HSE06 single point with band energies (20 atoms, 40 k-points, bands at 9 k-points, spin-polarised): 51 s on 16 vCPUs (AMD EPYC)."]}}